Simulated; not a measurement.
{"formula": "Na3La2(BO3)3", "space_group": "Amm2", "property": "surface energy and band edges", "of": {"face": "(0 1 0)", "termination": "LaB, with O at 0.45 Å beneath it as cut"}, "method": {"name": "r²SCAN on a slab, with HSE06 for the band edges that are marked so", "program": "dft", "known_error": "In our tests on ten faces, ionisation energies were on average 0.4 eV off in HSE06 and 0.8 in r²SCAN, and up to 1.1 and 1.7 too low (MgO), and seven faces' affinities 0.3 and 0.4 eV off on average, and up to 0.9 and 1.2; the surface energy is untested."}, "notes": ["The cut breaks 16.0 La–O (2.45 to 2.53 Å) and 5.3 B–O (1.38 Å) bonds per nm², for the two new faces together.", "The slab is bare and stoichiometric. A learned potential (PET-OMat) chose its cut and starting positions, from which r²SCAN relaxed it, with its middle held. A reconstruction may have been missed.", "The remaining notes are on the crystal's structure and ground state.", "The gap in r²SCAN is typically 20 to 30% too narrow, by our tests."], "caution": "Some of these results are doubtful; see the notes after them.", "structure": {"cell": {"a": 5.145, "b": 11.321, "c": 7.293}, "sites": [["Na", "2a", 0, 0, 0], ["Na", "2a", 0, 0, 0.4152], ["Na", "2b", 0.5, 0, 0.664], ["La", "4e", 0.5, 0.2128, 0.2892], ["B", "2b", 0.5, 0, 0.0614], ["B", "4d", 0, 0.215, 0.6118], ["O", "2b", 0.5, 0, 0.252], ["O", "4d", 0, 0.1744, 0.1923], ["O", "4e", 0.5, 0.1048, 0.9691], ["O", "8f", 0.233, 0.1586, 0.5774]], "relaxed_in": "r²SCAN", "starting_structure": "a calculated one from the Materials Project", "slab": {"atoms": 51, "thickness_A": 17.0, "surface_cell": {"a": 5.14, "b": 7.29, "gamma": 90.0}}}, "values": {"surface_energy_J_per_m2": 0.93, "ionisation_energy_eV": 4.07, "electron_affinity_eV": -0.35, "ionisation_energy_hse06_eV": 4.77, "electron_affinity_hse06_eV": -0.71, "tensile_surface_stress_averaged_over_directions_N_per_m": 1.2, "outer_atoms_move_out_from_slab_middle_A": {"La": -0.08, "B": -0.29}}, "ground_state": {"method": "r²SCAN", "program": "dft", "energy_above_hull_meV_per_atom": 0, "magnetic_order": "none"}, "notes_on_the_results": {"notes": ["Relaxing forms new B–O bonds of 1.40 Å in place of severed ones.", "It moves Na atoms by up to 2.0 Å, so the values are of a face that has rearranged, and may no longer end as it was cut.", "The slab's lowest empty level lies 1.0 eV below the crystal's conduction band. It isn't counted as a state of the face, since it is bound by under 0.7 eV, if at all, and so probably spreads into the vacuum."]}, "run_times": {"this_property": ["The learned potential PET-OMat, first guess at the structure, which DFT may not use (17 atoms): 13 s on 4 vCPUs (AMD EPYC).", "The learned potential PET-OMat, screening and relaxations of candidate slabs, 5 runs (at most 128 atoms): from 2.4 min (1 face) to 13 min (12 faces) on 16 vCPUs (AMD EPYC), summing to 29 min.", "r²SCAN single point, 15 runs: from 15 s (51 atoms, 12 k-points, cell with vacuum) to 5.4 min (85 atoms, 63 k-points, cell with vacuum) on 16 vCPUs, summing to 30 min.", "r²SCAN single point, 7 runs: from 14 s (17 atoms, 48 k-points) to 30 s (34 atoms, 6 k-points, cell with vacuum) on 4 vCPUs, summing to 2.4 min.", "r²SCAN relaxation in a fixed cell, 2 runs (12 k-points, cell with vacuum): 18 s (34 atoms, 6 steps) and 36 s (51 atoms, 7 steps) on 16 vCPUs (AMD EPYC).", "r²SCAN single point with band energies (51 atoms, 12 k-points, bands at 22 k-points, cell with vacuum): 38 s on 16 vCPUs (AMD EPYC).", "r²SCAN single point with band energies (17 atoms, 36 k-points, bands at 1 k-point): 9 s on 4 vCPUs (AMD EPYC).", "HSE06 single point with band energies (17 atoms, 36 k-points, bands at 1 k-point): 14 s on 16 vCPUs (AMD EPYC).", "HSE06 single point (34 atoms, 6 k-points, cell with vacuum): 38 s on 16 vCPUs (AMD EPYC).", "Together these used 17 vCPU-hours.", "These runs were for 7 cuts of its faces together."]}}